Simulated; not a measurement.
{"formula": "Cs2Cu2AuBr6", "space_group": "C2/m", "property": "Bader charges", "method": {"name": "r²SCAN+rVV10, with Bader's analysis of the density", "program": "our DFT code", "known_error": "In our tests on over 100 crystals, our DFT code's and VASP's mean charges of an element differed by 0.01 e in the median, and by about 0.3 e at most, in perchlorates, where our DFT code's match a calculation with all the electrons."}, "notes": ["Sites are numbered by element in the order of the structure's list, and are given only where an element's atoms differ by 0.05 e or more.", "A Bader charge is not an oxidation state: in a salt it's usually smaller, and in an alloy it also counts how the atoms share the space.", "Our own script averages the atoms' charges, and gives any maximum of the density on a bond between two like atoms of a non-metal or metalloid to those atoms.", "Electrons between the atoms, as in an electride, count as an atom's unless the density has a maximum there.", "The values leave out spin–orbit coupling.", "The remaining notes are on the crystal's structure and ground state.", "r²SCAN binds monovalent Cu in halides too weakly against divalent Cu and the metal, by 0.3 to 0.5 eV for each Cu atom in our tests against measurement. So it makes the real CuCl, CuBr and CuI unstable, and halides with less Cu too stable."], "structure": {"cell": {"a": 14.069, "b": 7.344, "c": 7.311, "beta": 114.79}, "sites": [["Cs", "4i", 0.2247, 0, 0.7134], ["Cu", "4i", 0.4369, 0, 0.3086], ["Au", "2a", 0, 0, 0], ["Br", "4i", 0.2593, 0, 0.2303], ["Br", "8j", 0.0339, 0.2487, 0.2757]], "relaxed_in": "r²SCAN+rVV10", "starting_structure": "a calculated one from the Alexandria database"}, "values": {"mean_charges_e": {"Cs": 0.85, "Cu": 0.52, "Au": 0.39, "Br": -0.52}, "charges_of_unlike_sites_e": {"Br1": -0.65, "Br2": -0.46}, "mean_basin_volumes_Å3": {"Cs": 38.5, "Cu": 15.7, "Au": 23.3, "Br": 35.2}}, "ground_state": {"method": "r²SCAN+rVV10", "program": "our DFT code", "energy_above_hull_meV_per_atom": 85, "magnetic_order": "none"}, "notes_on_the_results": {"notes": ["The remaining notes are on the crystal's structure and ground state.", "The ground state's Fermi level lies about 0.6 eV below a gap of about 0.3 eV, with 1 hole between them for every 11 atoms."]}, "run_times": {"this_property": ["Our DFT code, r²SCAN+rVV10 single point with Bader charges (11 atoms, 280 k-points): 30 s on 16 vCPUs (Intel Xeon)."]}}